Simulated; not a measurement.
{"formula": "HgInAlTe4", "space_group": "I-4", "property": "orbital make-up of the electronic states", "method": {"name": "r²SCAN+rVV10, with Löwdin's projections of the states", "program": "our DFT code", "known_error": "In our tests on 61 crystals, our DFT code and VASP agreed within 0.05 eV on a centre and 1 point on a share nine times in ten, but another choice of orbitals often changes a share by 10 to 60% of itself, and typically moves a centre by 0.1 eV, or by 0.3 for an early metal's d and 0.7 for a metal's p."}, "notes": ["Our DFT code projects the states on free atoms' orbitals, made orthogonal by Löwdin's method, and our own script averages over energy, so counts and shares are approximate.", "A shell's centre is the mean energy of the middle 80% of its filled states, over all its element's atoms, and its marks are the means around their 10% and 90% points. Its count includes its share of the bonds, so a formally empty shell has one too.", "Energies are from the valence-band top, and states are counted down to −17 eV. A shell may have gaps between its marks, so its centre is a mean and needn't be a level. Weight in a distant band can pull a mark far out, and the centre too.", "The shares of the highest filled and the lowest empty state are means over any states that are degenerate with them. Those within 0.3 eV can differ, since a flatter band nearby can outweigh that state.", "These states are calculated without spin–orbit coupling, which would split Hg 5d, In 5p and Te 5p.", "The remaining notes are on the crystal's structure and ground state.", "The gap in r²SCAN+rVV10 is typically 20 to 30% too narrow, by our tests.", "With spin–orbit coupling a gap in r²SCAN+rVV10 is usually too narrow, so it needn't be nearer the real one than the gap without."], "caution": "Some of these results are doubtful; see the notes after them.", "structure": {"cell": {"a": 6.186, "c": 12.236}, "sites": [["Hg", "2a", 0, 0, 0], ["In", "2c", 0, 0.5, 0.25], ["Al", "2b", 0, 0, 0.5], ["Te", "8g", 0.2089, 0.2609, 0.6329]], "relaxed_in": "r²SCAN+rVV10", "starting_structure": "a calculated one, made by putting other elements into a structure from the Materials Project or the Crystallography Open Database and relaxing it with the learned potential PET-OMat"}, "values": {"filled_shells": {"Hg 5d": {"electrons_per_atom": 10.0, "centre_eV": -6.73, "lower_mark_eV": -6.9, "upper_mark_eV": -6.2}, "In 5s": {"electrons_per_atom": 1.1, "centre_eV": -5.87, "lower_mark_eV": -11.2, "upper_mark_eV": -3.4}, "In 5p": {"electrons_per_atom": 1.8, "centre_eV": null, "lower_mark_eV": null, "upper_mark_eV": -1.2}, "Al 3p": {"electrons_per_atom": 1.9, "centre_eV": null, "lower_mark_eV": null, "upper_mark_eV": -1.4}, "Te 5s": {"electrons_per_atom": 1.8, "centre_eV": -10.8, "lower_mark_eV": -11.6, "upper_mark_eV": -6.5}, "Te 5p": {"electrons_per_atom": 4.5, "centre_eV": -2.19, "lower_mark_eV": -5.1, "upper_mark_eV": -0.6}}, "shares_within_0.3_eV_of_the_valence_band_top_percent": {"Te 5p": 90, "Hg 5d": 2, "Al 3p": 2, "Te 5s": 1, "In 5p": 1, "the rest": 3}, "shares_within_0.3_eV_of_the_conduction_band_bottom_percent": {"Te 5p": 38, "In 5s": 9, "Te 5s": 6, "Al 3p": 4, "In 5p": 2, "the rest": 41}, "shares_of_the_highest_filled_state_percent": {"Te 5p": 92, "Hg 5d": 2, "Te 5s": 1, "Al 3p": 1, "In 5p": 1, "the rest": 3}, "shares_of_the_lowest_empty_state_percent": {"Te 5p": 30, "Te 5s": 15, "In 5s": 4, "the rest": 51}}, "ground_state": {"method": "r²SCAN+rVV10", "program": "our DFT code", "energy_above_hull_meV_per_atom": 0, "magnetic_order": "none"}, "notes_on_the_results": {"notes": ["Part of In 5p lies far down, among the s bands, which pull its lower mark down to −11.0 eV, and can pull its centre too, which comes out at −4.29 eV, so neither is given as a value.", "Part of Al 3p lies far down, among the s bands, which pull its lower mark down to −11.0 eV, and can pull its centre too, which comes out at −4.74 eV, so neither is given as a value.", "The rest of the states lies in shells that aren't named, such as most elements' outer s, or in no orbital, as between the atoms. At the conduction-band bottom it is so large that the named shells are a poor description. Most metals' empty p shells aren't projected on, so their neighbours' counts and shares take in part of that weight."]}, "run_times": {"this_property": ["Our DFT code, r²SCAN+rVV10 single point with density of states (7 atoms, 5×5×5 k-mesh, 10×10×10 k-mesh for the density of states): 22 s on 16 vCPUs (AMD EPYC)."]}}